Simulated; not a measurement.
{"formula": "Zr3NiGe2", "space_group": "Pnma", "property": "relaxed structure and formation energy", "method": {"name": "r²SCAN", "program": "dft", "known_error": "On alloys and other crystals with few anions or none in our tests, it missed measured formation enthalpies by 0.05 eV per atom and volumes by 1.5% on average. Its competing phases and elements may have used any of our builds. Put on one zero, their energies agreed within 0.13 meV per atom in nine of ten, but about one magnetic run in fifty ended in another state."}, "notes": ["A learned potential took the relaxation's first steps, and DFT finished it. No distortion of lower symmetry was looked for, except any that an order of spins or orbitals brings, so the crystal may be unstable against one.", "The hull is built from a list of measured and predicted phases of these elements, in the same method. Most of those were relaxed by a learned potential and then loosely by DFT, which in a few left the potential's cell as it was.", "In our tests the cohesive energies of 22 transition metals missed by 0.4 eV per atom on average, and a compound carries its elements' errors in proportion.", "The states at the Fermi level are averaged over about 0.1 eV.", "A label such as Zr1 counts that element's sites, in the structure's order.", "The formation energy is relative to ω-Zr (lower in r²SCAN than its usual form), ferromagnetic fcc Ni and diamond Ge.", "Our list of phases has no other structure of this formula, so none was compared."], "structure": {"cell": {"a": 10.764, "b": 3.896, "c": 10.48}, "sites": [["Zr", "4c", 0.0464, 0.25, 0.1222], ["Zr", "4c", 0.2087, 0.25, 0.8088], ["Zr", "4c", 0.3788, 0.25, 0.0653], ["Ni", "4c", 0.1388, 0.25, 0.3596], ["Ge", "4c", 0.308, 0.25, 0.509], ["Ge", "4c", 0.4794, 0.25, 0.8144]], "relaxed_in": "r²SCAN", "before_relaxation": {"source": "a calculated one from the Alexandria database", "space_group": "Pnma", "cell": {"a": 10.835, "b": 3.929, "c": 10.472}, "sites": [["Zr", "4c", 0.045, 0.25, 0.1217], ["Zr", "4c", 0.2086, 0.25, 0.8095], ["Zr", "4c", 0.3777, 0.25, 0.0671], ["Ni", "4c", 0.1382, 0.25, 0.3617], ["Ge", "4c", 0.3085, 0.25, 0.5112], ["Ge", "4c", 0.4797, 0.25, 0.8142]]}}, "values": {"formation_energy_eV_per_atom": -0.807, "energy_above_hull_meV_per_atom": 31, "cohesive_energy_eV_per_atom": 5.72, "band_gap_eV": 0.0, "states_at_fermi_level_per_eV_per_atom": 0.56, "unenhanced_sommerfeld_coefficient_mJ_per_K2_per_mol_of_atoms": 1.32, "density_g_per_cm3": 7.22, "volume_Å3_per_atom": 18.31, "magnetic_order": "none", "dimensions_of_bonding": 3, "is_polar": false, "nearest_neighbours_Å": {"Ni–Ge": 2.37, "Zr–Ni": 2.6, "Zr–Ge": 2.77}, "neighbours": {"Zr1": "1 Ni at 2.68 Å, 5 Ge (2 at 2.77, 2 at 2.82 and 1 at 2.91 Å) and 11 Zr at 3.37 to 3.90 Å", "Zr2": "2 Ni at 2.60 Å, 5 Ge (4 at 2.79 to 2.91 and 1 at 3.32 Å) and 10 Zr at 3.25 to 3.90 Å", "Zr3": "5 Ge (2 at 2.78, 1 at 2.84 and 2 at 2.86 Å), 3 Ni at 2.91 Å and 7 Zr at 3.25 to 3.74 Å", "Ni": "3 Ge (2 at 2.37 and 1 at 2.40 Å) and 6 Zr (2 at 2.60, 1 at 2.68 and 3 at 2.91 Å)", "Ge1": "1 Ni at 2.40 Å and 8 Zr (7 at 2.77 to 2.91 and 1 at 3.32 Å)", "Ge2": "2 Ni at 2.37 Å (110° apart) and 7 Zr at 2.78 to 2.91 Å"}, "shortest_distances_of_other_pairs_Å": {"Ge–Ge": 3.69, "Ni–Ni": 3.9}, "lowest_mixture_of_other_formulas": [{"formula": "Zr5Ge3", "space_group": "P6_3/mcm", "share_of_atoms": 0.533, "formation_energy_eV_per_atom": -0.874, "structure_is_from": "the Materials Project"}, {"formula": "ZrNiGe", "space_group": "F-43m", "share_of_atoms": 0.4, "formation_energy_eV_per_atom": -0.855, "structure_is_by_analogy": true}, {"formula": "ZrNi", "space_group": "Cmcm", "share_of_atoms": 0.067, "formation_energy_eV_per_atom": -0.456, "structure_is_from": "the Materials Project"}], "energy_above_that_mixture_meV_per_atom": 31}, "notes_on_the_results": {"notes": ["The relaxed crystal is itself among the listed phases, one from Alexandria.", "No lower state came from starting with parallel or opposed spins."]}, "run_times": {"relaxation_and_ground_state": ["The learned potential PET-OMat, first guess at the structure, which DFT may not use (24 atoms): 8 s on 4 vCPUs (AMD EPYC).", "r²SCAN single point, 12 runs: from 37 s (24 atoms, 108 k-points, light settings) to 5.6 min (48 atoms, 54 k-points, spin-polarised, light settings) on 4 vCPUs, summing to 24 min.", "r²SCAN relaxation (24 atoms, 90 k-points, 5 steps): 41 s on 4 vCPUs (AMD EPYC).", "r²SCAN single point with band energies (24 atoms, 108 k-points, bands at 129 k-points): 99 s on 4 vCPUs (AMD EPYC 9R45).", "Together these used 1.8 vCPU-hours."]}}